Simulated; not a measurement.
{"property": "energy of a planar fault", "host": "GaP", "host_structure": "zinc-blende", "fault": "coherent twin boundary on (1 1 1)", "condition": "−3% of normal strain", "series": ["The coherent twin boundary on (1 1 1) in zinc-blende GaP, by normal strain"], "definition": "The energy is the excess over the perfect crystal, for each unit of the fault's area. The twin is a rotated one, which keeps the crystal's polarity. The strain lies along the normal, with the plane's lattice held. Every functional's energy is at r²SCAN's constant normal stress, and counts the work done against that, which is most of the strain's effect, so their agreement on it says little.", "method": "r²SCAN, with plane waves and PAW, in a periodic cell of 44 atoms with no vacuum, and two boundaries in its 67 Å. The stacking defines the structure, so none was searched for. The atoms and the cell relaxed along the normal, keeping the threefold symmetry. The plane waves faded out smoothly about a cutoff of 360 eV, with Gaussian smearing of 0.01 eV, and energies are taken to zero width. It was relaxed on 7×7×1 k-points, and its energy is on 12×12×1. The DFT code's search for lower electronic states ran on each final structure, and included magnetic ones. HSE06, PBEsol and LDA repeated it as single points on r²SCAN's structures, at 300, 300 and 300 eV. The structures were scaled by 0.998 for PBEsol and 0.989 for LDA, which brings the pure host to that functional's own volume. HSE06 took the coarser mesh, and its energies add r²SCAN's change from that to the finer one. TASK gave band edges alone. There is no spin–orbit coupling, and no vibration or temperature. Neighbours are listed out to 2.88 Å, or to 1.22 times the nearest one's distance if that is more.", "known_errors": "Against measured intrinsic, I2 and single Shockley faults in 20 semiconductors, the median error was 10% (6 mJ/m²) in r²SCAN, 11% in HSE06, 18% in PBEsol and 29% in LDA. r²SCAN missed by a factor of 1.7 to 4.6 in ZnO, where it was low, and in GaN, InN, BeO, ZnS and ZnSe, where it was high. Other stackings' energies weren't checked. Cells half as long again moved 14 faults' energies by 1.2 mJ/m² (0.5%) on average, and at most by 9 (2.5%). The effect of strain or of carriers hasn't been checked against measurements.", "fault_energy_mJ_per_m2": {"r2SCAN": 32.2, "HSE06": 26.5, "PBEsol": 25.9, "LDA": 27.0}, "agreement": "The methods agree on the sign. They span 6.3, or 23% of their mean size.", "band_edges": {"about": "These are one-electron levels of the repeated cell, with no exciton. Each shift is from the perfect crystal's edge, aligned by the atoms' potentials midway between faults, and a narrowing over the gap means that the bands overlap. r²SCAN looked for the edges at the crystal's valleys and along lines of the plane's zone, and the other functionals took its best k-points, which are in the cell's first two reciprocal vectors. A share is a level's within 4 Å of a fault's middle, where 18% of the atoms lie. A level that the fault binds weakly or repels depends on the faults' spacing, and on the field that their steps of potential leave between them. A shift away from the gap comes from the repetition, and a lone fault has none. Against 12 measured falls of an exciton's energy at stacking faults, HSE06's narrowing had a median error of 23% (0.03 eV). It was within 15% for six of seven faults in 4H-SiC and 78% too large for the (4,1) fault, and 31 to 52% too small in GaN, ZnO and GaAs. Other boundaries' levels weren't checked. Cells half as long again moved five narrowings by 0.02 eV (14%) on average, and more than doubled 3C-SiC's, which is polar.", "HSE06": {"perfect_gap_eV": 1.977, "narrowing_eV": -0.005, "last_filled_level": {"shift_eV": -0.007, "share_near_a_fault": 0.18, "k_in_the_plane": [0.0, 0.0]}, "first_empty_level": {"shift_eV": -0.002, "share_near_a_fault": 0.26, "k_in_the_plane": [0.5, 0.0]}}, "r2SCAN": {"perfect_gap_eV": 1.576, "narrowing_eV": 0.013, "last_filled_level": {"shift_eV": -0.008, "share_near_a_fault": 0.18, "k_in_the_plane": [0.0, 0.0]}, "first_empty_level": {"shift_eV": -0.021, "share_near_a_fault": 0.33, "k_in_the_plane": [0.45, 0.0]}}, "TASK": {"perfect_gap_eV": 2.081, "narrowing_eV": 0.006, "last_filled_level": {"shift_eV": -0.008, "share_near_a_fault": 0.18, "k_in_the_plane": [0.0, 0.0]}, "first_empty_level": {"shift_eV": -0.014, "share_near_a_fault": 0.33, "k_in_the_plane": [0.45, 0.0]}}, "agreement_on_the_narrowing": "A method is within 0.01 of zero, so the sign is unsure. They span 0.018, or 225% of their mean size."}, "rise_in_an_electron's_potential_energy_across_the_fault_towards_the_cation_face_eV": {"r2SCAN": -0.006, "HSE06": -0.001, "PBEsol": -0.008, "LDA": -0.012}, "at_the_fault_r2SCAN": {"energy_for_each_cell_of_the_plane_meV": 25.9, "area_of_that_cell_ang2": 12.87, "on_the_coarser_mesh_mJ_per_m2": 32.4, "expansion_along_the_normal_ang": 0.023, "layers_by_cubic_or_hexagonal_stacking": "ccccchcccccccccchccccc", "nearest_inequivalent_atoms": [{"element": "P", "height_ang": -4.96, "stacking": "cubic", "neighbours_ang": "1 Ga at 2.318, 3 Ga at 2.344", "bader_charge_e": -0.92}, {"element": "Ga", "height_ang": -4.23, "stacking": "cubic", "neighbours_ang": "1 P at 2.317, 3 P at 2.344", "bader_charge_e": 0.93}, {"element": "P", "height_ang": -1.91, "stacking": "cubic", "neighbours_ang": "1 Ga at 2.317, 3 Ga at 2.347", "bader_charge_e": -0.93}, {"element": "Ga", "height_ang": -1.17, "stacking": "hexagonal", "neighbours_ang": "1 P at 2.332, 3 P at 2.347", "bader_charge_e": 0.92}, {"element": "P", "height_ang": 1.17, "stacking": "hexagonal", "neighbours_ang": "1 Ga at 2.332, 3 Ga at 2.345", "bader_charge_e": -0.93}, {"element": "Ga", "height_ang": 1.9, "stacking": "cubic", "neighbours_ang": "1 P at 2.317, 3 P at 2.345", "bader_charge_e": 0.93}, {"element": "P", "height_ang": 4.22, "stacking": "cubic", "neighbours_ang": "1 Ga at 2.317, 3 Ga at 2.344", "bader_charge_e": -0.92}, {"element": "Ga", "height_ang": 4.96, "stacking": "cubic", "neighbours_ang": "1 P at 2.318, 3 P at 2.344", "bader_charge_e": 0.92}]}, "perfect_crystal_r2SCAN": {"space_group": "F-43m (216)", "unstrained_cell_to_which_the_indices_refer": {"a_ang": 5.452, "b_ang": 5.452, "c_ang": 5.452, "alpha": 90.0, "beta": 90.0, "gamma": 90.0}, "bulk_modulus_at_fixed_shape_and_sites_GPa": 88, "unstrained_gap_eV": 1.85, "stress_xx_yy_zz_GPa_tension_positive": [-1.4, -1.4, -5.9], "atoms": [{"element": "P", "neighbours_ang": "1 Ga at 2.319, 3 Ga at 2.344", "bader_charge_e": -0.92}, {"element": "Ga", "neighbours_ang": "1 P at 2.319, 3 P at 2.344", "bader_charge_e": 0.92}]}, "structure_r2SCAN": {"space_group": "P6_3mc (186)", "cell_ang": [[3.855, 0.0, 0.0], [1.928, 3.339, 0.0], [0.0, 0.0, 67.217]], "atoms_ang": ["Ga 0.000 0.000 -0.023", "P 0.000 0.000 2.296", "Ga 3.855 2.226 3.031", "P 3.855 2.226 5.349", "Ga 1.928 1.113 6.084", "P 1.928 1.113 8.402", "Ga 0.000 0.000 9.137", "P 0.000 0.000 11.456", "Ga 3.855 2.226 12.190", "P 3.855 2.226 14.507", "Ga 1.928 1.113 15.251", "P 1.928 1.113 17.582", "Ga 3.855 2.226 18.321", "P 3.855 2.226 20.638", "Ga 0.000 0.000 21.373", "P 0.000 0.000 23.691", "Ga 1.928 1.113 24.426", "P 1.928 1.113 26.744", "Ga 3.855 2.226 27.479", "P 3.855 2.226 29.798", "Ga 0.000 0.000 30.533", "P 0.000 0.000 32.851", "Ga 1.928 1.113 33.586", "P 1.928 1.113 35.904", "Ga 3.855 2.226 36.639", "P 3.855 2.226 38.958", "Ga 0.000 0.000 39.693", "P 0.000 0.000 42.011", "Ga 1.928 1.113 42.746", "P 1.928 1.113 45.064", "Ga 3.855 2.226 45.798", "P 3.855 2.226 48.116", "Ga 0.000 0.000 48.859", "P 0.000 0.000 51.191", "Ga 3.855 2.226 51.930", "P 3.855 2.226 54.247", "Ga 1.928 1.113 54.981", "P 1.928 1.113 57.300", "Ga 0.000 0.000 58.035", "P 0.000 0.000 60.353", "Ga 3.855 2.226 61.088", "P 3.855 2.226 63.406", "Ga 1.928 1.113 64.141", "P 1.928 1.113 66.460"]}, "run_times": ["r²SCAN relaxation of the perfect crystal, in the DFT code (2 atoms): 7 s on 8 vCPUs (AMD EPYC).", "r²SCAN relaxation of a fault, with single points of it and of the perfect crystal, in the DFT code (44 atoms): 172 s on 16 vCPUs (AMD EPYC).", "HSE06 single points on r²SCAN's structures, in the DFT code (44 atoms): 418 s on 16 vCPUs (AMD EPYC 9R45).", "PBEsol search for the perfect crystal's volume, in the DFT code (2 atoms): 5 s on 8 vCPUs (AMD EPYC).", "PBEsol single points on r²SCAN's structures, in the DFT code (44 atoms): 68 s on 16 vCPUs (AMD EPYC).", "LDA search for the perfect crystal's volume, in the DFT code (2 atoms): 5 s on 8 vCPUs (AMD EPYC).", "LDA single points on r²SCAN's structures, in the DFT code (44 atoms): 148 s on 16 vCPUs (Intel Xeon).", "TASK single points on r²SCAN's structures, in the DFT code (44 atoms): 390 s on 16 vCPUs (Intel Xeon 6975P-C)."]}